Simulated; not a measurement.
{"formula": "CeTmS3", "space_group": "P2_1/m", "property": "a calculation that gave no result", "of": {"calculation": "relaxation and ground state"}, "method": {"name": "r²SCAN", "program": "dft"}, "structure": {"cell": {"a": 10.998, "b": 3.939, "c": 21.468, "beta": 101.36}, "sites": [["Ce", "2e", 0.0913, 0.25, 0.364], ["Ce", "2e", 0.1998, 0.25, 0.0374], ["Ce", "2e", 0.3093, 0.25, 0.2331], ["Ce", "2e", 0.6975, 0.25, 0.2667], ["Tm", "2e", 0.0299, 0.25, 0.8506], ["Tm", "2e", 0.1799, 0.25, 0.5463], ["Tm", "2e", 0.4463, 0.25, 0.9171], ["Tm", "2e", 0.5227, 0.25, 0.5876], ["S", "2e", 0.0355, 0.25, 0.2301], ["S", "2e", 0.1251, 0.25, 0.6628], ["S", "2e", 0.2545, 0.25, 0.8242], ["S", "2e", 0.3646, 0.25, 0.4646], ["S", "2e", 0.4539, 0.25, 0.1342], ["S", "2e", 0.4926, 0.25, 0.7201], ["S", "2e", 0.6432, 0.25, 0.0137], ["S", "2e", 0.6579, 0.25, 0.4012], ["S", "2e", 0.7471, 0.25, 0.6728], ["S", "2e", 0.7957, 0.25, 0.8643], ["S", "2e", 0.9133, 0.25, 0.536], ["S", "2e", 0.9425, 0.25, 0.0569]], "relaxed_in": null, "starting_structure": "a calculated one from the Materials Project"}, "notes_on_the_results": {"notes": ["It was stopped before it finished."]}, "run_times": {"relaxation_and_ground_state": ["The learned potential PET-OMat, first guess at the structure, which DFT may not use (40 atoms): 13 s on 4 vCPUs (AMD EPYC).", "r²SCAN single point, 28 runs (spin-polarised): from 4.8 min to 2.3 h (both of those: 40 atoms, 60 k-points, light settings) on 16 vCPUs, summing to 23 h.", "r²SCAN single point, 11 runs (spin-polarised): from 14 min (40 atoms, 64 k-points, light settings) to 3.5 h (80 atoms, 30 k-points, light settings) on 32 vCPUs, summing to 16 h.", "r²SCAN relaxation, with its SCF unconverged, 2 runs (40 atoms, spin-polarised): 9.0 min (60 k-points) and 15 min (108 k-points) on 16 vCPUs (AMD EPYC).", "r²SCAN relaxation (40 atoms, 60 k-points, spin-polarised, 10 steps): 78 min on 32 vCPUs (AMD EPYC).", "r²SCAN single point, with its SCF unconverged, 11 runs (spin-polarised): from 8.7 min (40 atoms, 60 k-points, light settings) to 41 min (80 atoms, 30 k-points, light settings) on 16 vCPUs (AMD EPYC), summing to 4.3 h.", "r²SCAN single point, 17 runs (light settings): from 26 s (40 atoms, 60 k-points) to 9.9 min (80 atoms, 32 k-points, spin-polarised) on 16 vCPUs, summing to 79 min.", "r²SCAN single point, stopped by an error (40 atoms, 60 k-points, spin-polarised, light settings): 9.7 min on 16 vCPUs (AMD EPYC).", "Together these used 1030 vCPU-hours."]}}